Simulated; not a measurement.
{"series": "One F atom in each repeat of the asymmetric 52.2° boundary (3 -4 0)/(2 -11 10) (Σ75) of Cu (fcc)", "what_changes": "its site, of which the three lowest are chosen and the rest sampled", "about": "These values are gathered from the members' own records, and the series may have further members that aren't given here. A pair of members is compared in the methods that have both. The methods disagree on it if two put it in opposite orders, each by more than any stated margin, and it's otherwise too close to tell if one is within that margin. Signs are counted likewise. A percentage is null where the mean size is within the margin. Agreement between methods doesn't show that they're right.", "quantities": [{"quantity": "the added specific resistance at 300 K, in fΩ m²", "methods_and_checks": ["Plane-wave DFT, of one flat boundary in a small repeat, which r²SCAN relaxed from learned potentials' proposals. Clean, it has about 0.2 fΩ m² in r²SCAN. A resistance is from the Landauer transmission, and leaves out the perfect crystals' ballistic one. We found no usable measurement of what a known amount of an impurity adds to a boundary's resistance. On elemental metals' clean boundaries this method missed its lab check, as in earlier studies, since real polycrystals resisted up to several times as much. These energies haven't been compared with measurements."], "members": [{"member": "number 1 of a learned potential's 62 sites", "r²SCAN": 0.068, "PBEsol": 0.066, "LAK": 0.068}, {"member": "number 2 of a learned potential's 62 sites", "note": "The host has changed its form, which the added resistance includes. With the guests taken out again, r²SCAN relaxes it to 0.27 eV a repeat above the clean form, where it has 0.197 fΩ m² against the clean form's 0.196. ", "r²SCAN": 0.074, "PBEsol": 0.071, "LAK": 0.075}, {"member": "number 3 of a learned potential's 62 sites", "note": "Atoms in the middle between the two boundaries lie up to 0.2 Å from the crystal's sites, so the junction is strained where it meets the perfect crystals, and a longer cell may give other values.", "r²SCAN": 0.077, "PBEsol": 0.074, "LAK": 0.078}, {"member": "number 9 of a learned potential's 62 sites", "r²SCAN": 0.091, "PBEsol": 0.087, "LAK": 0.093}, {"member": "number 21 of a learned potential's 62 sites", "note": "The host has changed its form, which the added resistance includes. With the guests taken out again, r²SCAN relaxes it to 0.23 eV a repeat above the clean form, where it has 0.171 fΩ m² against the clean form's 0.196. Atoms in the middle between the two boundaries lie up to 0.2 Å from the crystal's sites, so the junction is strained where it meets the perfect crystals, and a longer cell may give other values.", "r²SCAN": 0.049, "PBEsol": 0.046, "LAK": 0.049}, {"member": "number 33 of a learned potential's 62 sites", "note": "The host has changed its form, which the added resistance includes. With the guests taken out again, r²SCAN relaxes it to 0.29 eV a repeat above the clean form, where it has 0.233 fΩ m² against the clean form's 0.196. ", "r²SCAN": 0.089, "PBEsol": 0.085, "LAK": 0.09}, {"member": "number 45 of a learned potential's 62 sites", "note": "The host has changed its form, which the added resistance includes. With the guests taken out again, r²SCAN relaxes it to 0.29 eV a repeat above the clean form, where it has 0.206 fΩ m² against the clean form's 0.196. ", "r²SCAN": 0.118, "PBEsol": 0.115, "LAK": 0.121}, {"member": "number 57 of a learned potential's 62 sites", "note": "The guest moved by 2.1 Å from the potential's site, and may now be at another of this series. ", "r²SCAN": 0.059, "PBEsol": 0.057, "LAK": 0.059}], "agreement": {"margin": 0.003, "all methods": {"on_each_member's_sign": {"agree": 8, "disagree": 0}, "on_each_pair's_order": {"agree": 26, "disagree": 0, "too_close_to_tell": 2}}, "PBEsol against r²SCAN": {"on_each_member's_sign": {"agree": 8, "disagree": 0}, "on_each_pair's_order": {"agree": 26, "disagree": 0, "too_close_to_tell": 2}, "mean_difference": -0.003, "mean_absolute_difference_as_percent_of_the_mean_size": 3.8, "mean_absolute_difference_in_changes_between_members_as_percent_of_their_mean_size": 3.4}, "LAK against r²SCAN": {"on_each_member's_sign": {"agree": 8, "disagree": 0}, "on_each_pair's_order": {"agree": 26, "disagree": 0, "too_close_to_tell": 2}, "mean_difference": 0.001, "mean_absolute_difference_as_percent_of_the_mean_size": 1.3, "mean_absolute_difference_in_changes_between_members_as_percent_of_their_mean_size": 4.8}}}, {"quantity": "the segregation energy from the bulk, in eV for each guest, which favours the boundary if negative", "methods_and_checks": ["Plane-wave DFT, of one flat boundary in a small repeat, which r²SCAN relaxed from learned potentials' proposals. Clean, it has about 0.2 fΩ m² in r²SCAN. A resistance is from the Landauer transmission, and leaves out the perfect crystals' ballistic one. We found no usable measurement of what a known amount of an impurity adds to a boundary's resistance. On elemental metals' clean boundaries this method missed its lab check, as in earlier studies, since real polycrystals resisted up to several times as much. These energies haven't been compared with measurements."], "members": [{"member": "number 1 of a learned potential's 62 sites", "r²SCAN": -1.32, "PBEsol": -1.27, "RPBE": -1.1}, {"member": "number 2 of a learned potential's 62 sites", "note": "The host has changed its form, which the added resistance includes. With the guests taken out again, r²SCAN relaxes it to 0.27 eV a repeat above the clean form, where it has 0.197 fΩ m² against the clean form's 0.196. ", "r²SCAN": -1.12, "PBEsol": -1.09, "RPBE": -0.93}, {"member": "number 3 of a learned potential's 62 sites", "note": "Atoms in the middle between the two boundaries lie up to 0.2 Å from the crystal's sites, so the junction is strained where it meets the perfect crystals, and a longer cell may give other values.", "r²SCAN": -1.15, "PBEsol": -1.07, "RPBE": -0.95}, {"member": "number 9 of a learned potential's 62 sites", "r²SCAN": -0.99, "PBEsol": -0.96, "RPBE": -0.81}, {"member": "number 21 of a learned potential's 62 sites", "note": "The host has changed its form, which the added resistance includes. With the guests taken out again, r²SCAN relaxes it to 0.23 eV a repeat above the clean form, where it has 0.171 fΩ m² against the clean form's 0.196. Atoms in the middle between the two boundaries lie up to 0.2 Å from the crystal's sites, so the junction is strained where it meets the perfect crystals, and a longer cell may give other values.", "r²SCAN": -0.69, "PBEsol": -0.68, "RPBE": -0.55}, {"member": "number 33 of a learned potential's 62 sites", "note": "The host has changed its form, which the added resistance includes. With the guests taken out again, r²SCAN relaxes it to 0.29 eV a repeat above the clean form, where it has 0.233 fΩ m² against the clean form's 0.196. ", "r²SCAN": -0.65, "PBEsol": -0.56, "RPBE": -0.52}, {"member": "number 45 of a learned potential's 62 sites", "note": "The host has changed its form, which the added resistance includes. With the guests taken out again, r²SCAN relaxes it to 0.29 eV a repeat above the clean form, where it has 0.206 fΩ m² against the clean form's 0.196. ", "r²SCAN": -0.37, "PBEsol": -0.33, "RPBE": -0.31}, {"member": "number 57 of a learned potential's 62 sites", "note": "The guest moved by 2.1 Å from the potential's site, and may now be at another of this series. ", "r²SCAN": -1.08, "PBEsol": -1.03, "RPBE": -0.88}], "agreement": {"margin": 0.1, "all methods": {"on_each_member's_sign": {"agree": 8, "disagree": 0}, "on_each_pair's_order": {"agree": 23, "disagree": 0, "too_close_to_tell": 5}}, "PBEsol against r²SCAN": {"on_each_member's_sign": {"agree": 8, "disagree": 0}, "on_each_pair's_order": {"agree": 23, "disagree": 0, "too_close_to_tell": 5}, "mean_difference": 0.0475, "mean_absolute_difference_as_percent_of_the_mean_size": 5.2, "mean_absolute_difference_in_changes_between_members_as_percent_of_their_mean_size": 8.4}, "RPBE against r²SCAN": {"on_each_member's_sign": {"agree": 8, "disagree": 0}, "on_each_pair's_order": {"agree": 23, "disagree": 0, "too_close_to_tell": 5}, "mean_difference": 0.165, "mean_absolute_difference_as_percent_of_the_mean_size": 17.9, "mean_absolute_difference_in_changes_between_members_as_percent_of_their_mean_size": 15.8}}}]}